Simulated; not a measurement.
{"formula": "MgMnAs", "space_group": "P4/nmm", "property": "Bader charges", "method": {"name": "r²SCAN, with Bader's analysis of the density", "program": "our DFT code", "known_error": "In our tests on over 100 crystals, our DFT code's and VASP's mean charges of an element differed by 0.01 e in the median, and by about 0.3 e at most, in perchlorates, where our DFT code's match a calculation with all the electrons."}, "notes": ["A Bader charge is not an oxidation state: in a salt it's usually smaller, and in an alloy it also counts how the atoms share the space.", "Our own script averages the atoms' charges, and gives any maximum of the density on a bond between two like atoms of a non-metal or metalloid to those atoms.", "Electrons between the atoms, as in an electride, count as an atom's unless the density has a maximum there.", "The remaining notes are on the crystal's structure and ground state.", "r²SCAN can give a metal moments that are too large, or that the real one lacks, and can choose the wrong order.", "r²SCAN's large moments on Mn made several metals' volumes over 5% too large in our tests."], "caution": "The crystal's structure or ground state is in some doubt; see the notes after the results.", "values": {"mean_charges_e": {"Mg": 1.6, "Mn": 0.29, "As": -1.88}, "mean_basin_volumes_Å3": {"Mg": 6.4, "Mn": 14.4, "As": 31.1}}, "structure": {"origin_choice": 2, "cell": {"a": 3.988, "c": 6.525}, "sites": [["Mg", "2c", 0.25, 0.25, 0.3318], ["Mn", "2a", 0.75, 0.25, 0], ["As", "2c", 0.25, 0.25, 0.7429]], "relaxed_in": "r²SCAN", "starting_structure": "a calculated one from the Alexandria database"}, "ground_state": {"method": "r²SCAN", "program": "our DFT code", "energy_above_hull_meV_per_atom": 72, "magnetic_order": "antiferromagnetic"}, "notes_on_the_results": {"notes": ["The remaining notes are on the crystal's structure and ground state.", "In its magnetic order, a distortion strains the crystal by up to 2.6% and shifts atoms by up to 0.07 Å, which is averaged out in the structure that is given."]}, "run_times": {"this_property": ["Our DFT code, r²SCAN single point with Bader charges (12 atoms, 432 k-points, spin-polarised): 42 s on 16 vCPUs (AMD EPYC)."]}}